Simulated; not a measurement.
{"formula": "RbMgAlS3", "space_group": "Cmcm", "property": "spin–orbit splittings at the band edges", "method": {"name": "r²SCAN with spin–orbit coupling", "program": "dft", "known_error": "In our tests on 11 semiconductors with no atom heavier than tellurium, r²SCAN's split-off energies were typically 5% under the measured ones (in Carrier and Wei, arXiv:cond-mat/0403409), while its gaps are usually too narrow, and its spin splittings have had only one test against measurement (Sakano et al., arXiv:1205.3005)."}, "notes": ["The bands, and so the gap, were made self-consistent with spin–orbit coupling, with no atom moved.", "The crystal has an inversion, which with time reversal keeps every level twofold, so no band's spins are split.", "Coordinates of k are in the reciprocal axes of the conventional cell.", "The remaining notes are on the crystal's structure and ground state.", "The gap in r²SCAN is typically 20 to 30% too narrow, by our tests."], "values": {"r²SCAN_gap_without_the_coupling_eV": 3.55, "r²SCAN_gap_with_the_coupling_eV": 3.55, "valence_top_at": "zone-boundary point k = (0, 1, 0)", "conduction_bottom_at": "zone-boundary point k = (0, 1, 0)", "valence_spin_splitting_meV": 0, "valence_spin_splitting_coefficient_α_eV_Å": 0, "conduction_spin_splitting_meV": 0, "conduction_spin_splitting_coefficient_α_eV_Å": 0}, "structure": {"cell": {"a": 3.772, "b": 14.958, "c": 10.322}, "sites": [["Rb", "4c", 0, 0.2576, 0.25], ["Mg", "4a", 0, 0, 0], ["Al", "4c", 0, 0.5363, 0.25], ["S", "4c", 0, 0.9446, 0.25], ["S", "8f", 0, 0.389, 0.5661]], "relaxed_in": "r²SCAN", "starting_structure": "a calculated one from the Alexandria database"}, "ground_state": {"method": "r²SCAN", "program": "dft", "energy_above_hull_meV_per_atom": 45, "magnetic_order": "none"}, "notes_on_the_results": {"notes": ["Without the coupling, neither edge is a threefold level that lies clear of the other bands, so no split-off energy is given."]}, "run_times": {"this_property": ["r²SCAN+SOC single point with band energies (12 atoms, 48 k-points, with a search for the band edges over many further k-points): 13 s on 16 vCPUs (Intel Xeon)."]}}